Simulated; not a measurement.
{"formula": "Cs2CoPdO4", "space_group": "C2/m", "property": "electric field gradients and quadrupole couplings", "method": {"name": "r²SCAN+U+rVV10 (U = 2.3 eV on Co)", "program": "dft", "known_error": "In our tests on 74 crystals, none a known magnet or with a U, 83 quadrupole couplings lay typically 10% from the measured ones, but small ones can be far off, and in four salts with nearly degenerate d orbitals Fe's Mössbauer splittings were mostly 1.6 to 3 times too large."}, "notes": ["The gradients are for atoms at rest. Vzz is the tensor's principal value of largest size. A coupling is the size of eQVzz/h, for the isotope's tabulated quadrupole moment Q (Stone, IAEA, INDC(NDS)-0833, 2021).", "The gradients are those of the magnetic state, whose order, uneven filling of the orbitals or slight distortion can give a site a gradient or an asymmetry that the structure's symmetry forbids. Where it makes a site's atoms differ, the largest is given. An NQR line leaves out the hyperfine field of that order, which would split it.", "The remaining notes are on the crystal's structure and ground state.", "In our tests on oxides, the gap in r²SCAN with a U missed measured ones by 0.5 eV on average, and was about as often too wide as too narrow.", "r²SCAN+U+rVV10 can choose the wrong magnetic order, or give one to a crystal that really has none.", "With a U, an order of the d orbitals can distort a crystal far more than it really does."], "caution": "The crystal's structure or ground state is in some doubt; see the notes after the results.", "values": {"sites": {"Cs": {"Vzz_1e21_V_per_m2": 6.39, "asymmetry": 0.69, "isotope": "133Cs", "quadrupole_coupling_size_MHz": 0.53, "highest_NQR_line_MHz": 0.108}, "Co": {"Vzz_1e21_V_per_m2": -6.57, "asymmetry": 0.43, "Vzz_axis": "at 81° to its shortest bond (to O)", "isotope": "59Co", "quadrupole_coupling_size_MHz": 66.8, "highest_NQR_line_MHz": 14.0}, "Pd": {"Vzz_1e21_V_per_m2": null}, "O": {"Vzz_1e21_V_per_m2": -3.78, "asymmetry": 0.8, "isotope": "17O", "quadrupole_coupling_size_MHz": 2.34, "highest_NQR_line_MHz": 0.639}}}, "structure": {"cell": {"a": 7.475, "b": 12.473, "c": 4.978, "beta": 130.33}, "sites": [["Cs", "4g", 0, 0.3131, 0], ["Co", "2a", 0, 0, 0], ["Pd", "2d", 0, 0.5, 0.5], ["O", "8j", 0.2262, 0.0994, 0.2408]], "relaxed_in": "r²SCAN+U+rVV10 (U = 2.3 eV on Co)", "starting_structure": "a calculated one from the Alexandria database"}, "ground_state": {"method": "r²SCAN+U+rVV10", "program": "dft", "energy_above_hull_meV_per_atom": 93, "magnetic_order": "antiferromagnetic"}, "notes_on_the_results": {"notes": ["In 10²¹ V/m², Vzz comes out as −0.97 (asymmetry 0.78) at Pd. That isn't given as a value, since it's what is left of large parts that cancel, on which our codes have disagreed.", "By Löwdin's projections, Co's d orbitals hold 7.06 electrons, and dxy + dx²−y² − (dxz + dyz)/2 − dz² is −0.86, with z along the axis of Vzz. These counts move charge from anions to cations, so they compare only between sites with like neighbours, and to about 0.03 electron. A positive imbalance makes Vzz more positive, but uneven p orbitals, which aren't counted, often outweigh it.", "The remaining notes are on the crystal's structure and ground state.", "The crystal's relaxation began in space group Fddd with 16 atoms in the primitive cell, and didn't keep that symmetry.", "The electrons with a U may settle in several states, and this is the lowest that a search found in this cell."]}, "run_times": {"this_property": ["r²SCAN+U+rVV10 single point with electric field gradients (32 atoms, 60 k-points, spin-polarised): 3.9 min on 16 vCPUs (Intel Xeon).", "r²SCAN+U+rVV10 single point (32 atoms, 60 k-points, spin-polarised): 2.5 min on 16 vCPUs (Intel Xeon).", "Together these used 1.7 vCPU-hours."]}}